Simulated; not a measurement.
{"formula": "AgMnSnS4", "space_group": "Imma", "property": "band gap", "method": {"name": "HSE06, without phonons or spin–orbit coupling, but for the values that name the coupling", "program": "dft", "known_error": "In our tests on 44 magnetic insulators of 3d metals, HSE06 missed the measured gap, mostly an edge of absorption, by 0.7 eV on average, and was usually too wide."}, "notes": ["HSE06's band edges were sought on its k-mesh, at points where the ground state's bands lie at or near their edges, and where its own levels pointed to a narrower gap. So a place that symmetry doesn't fix is usually taken from those bands, and is only rough.", "HSE06 can hold up moments and open a false gap in a compound that is really a metal, as many with one d electron or a mixed valence are.", "That is with the moments along c, and is only an estimate, since a magnet's band edges may be other states in the two methods.", "Coordinates of k are in the reciprocal axes of the conventional cell.", "The remaining notes are on the crystal's structure and ground state.", "r²SCAN can choose the wrong magnetic order, or give one to a crystal that really has none."], "caution": "The crystal's structure or ground state is in some doubt; see the notes after the results.", "structure": {"cell": {"a": 7.153, "b": 7.399, "c": 11.099}, "sites": [["Ag", "4e", 0, 0.25, 0.6473], ["Mn", "4c", 0.25, 0.25, 0.25], ["Sn", "4a", 0, 0, 0], ["S", "8h", 0, 0.0335, 0.2354], ["S", "8i", 0.244, 0.25, 0.0084]], "relaxed_in": "r²SCAN", "starting_structure": "a calculated one from the Alexandria database"}, "values": {"band_gap_eV": 0.72, "gap_type": "indirect", "valence_top_at": "zone-boundary point k = (0.5, 0, 0.5)", "conduction_bottom_at": "near k = (0.5, 0.46, 0.5)", "least_direct_gap_eV": 0.86, "least_direct_gap_at": "near k = (0.5, 0.42, 0.5)", "band_gap_with_spin_orbit_eV": 0.72}, "ground_state": {"method": "r²SCAN", "program": "dft", "energy_above_hull_meV_per_atom": 0, "band_gap_eV": 0.19, "band_gap_with_spin_orbit_eV": 0.19, "magnetic_order": "antiferromagnetic"}, "notes_on_the_results": {"notes": ["Spin–orbit coupling doesn't change the gap in r²SCAN on this structure, and so is taken not to change HSE06's.", "The coupling changes the ground state's gap, and its direct gaps on average, by so little that the bands are taken not to be inverted by it.", "The remaining notes are on the crystal's structure and ground state.", "Calculated moments can open a gap as narrow as this crystal's in one that is really a metal, as r²SCAN's do in TaSe₂, though a real gap may also be wider."]}, "run_times": {"this_property": ["HSE06 single point with band energies, 3 runs (14 atoms, 3×3×3 k-mesh, spin-polarised): from 42 s (bands at 7 k-points) to 45 s (bands at 6 k-points) on 16 vCPUs (AMD EPYC), summing to 2.1 min.", "PBEsol+U single point, 2 runs (14 atoms, 2×2×2 k-mesh, spin-polarised): 7 s each on 4 vCPUs (AMD EPYC).", "PBEsol+U search for the lowest filling of the orbitals (14 atoms, 2×2×2 k-mesh, spin-polarised, light settings): 9 s on 4 vCPUs (AMD EPYC).", "HSE06 single point with band energies (14 atoms, 3×3×3 k-mesh, bands at 7 k-points, spin-polarised): 3.8 min on 16 vCPUs (AMD EPYC).", "Together these used 97 vCPU-minutes."]}}